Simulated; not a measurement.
{"formula": "V2RhPt", "space_group": "Cmmm", "property": "magnetic ground state among collinear orders", "method": {"name": "r²SCAN", "program": "dft", "known_error": "On metals of V to Ni other than oxides and halides in our tests, it told rightly whether a magnet has a net moment or is an antiferromagnet in 82 of 96, made strong magnets' net moments 14% too large on average, and gave moments to 13 of 22 that have no magnetic order. Its competing phases and elements may have used any of our builds. Put on one zero, their energies agreed within 0.13 meV per atom in nine of ten, but about one magnetic run in fifty ended in another state."}, "notes": ["The moments are spins alone, and a site's is that within a sphere whose radius is about 0.4 of its atom's shortest bond.", "The values with spin–orbit coupling rest on a further run, with no atom moved and the spins started along c. All the others leave it out.", "Plain r²SCAN's moments in the antiferromagnetic metals that we tested were about right where the measured ones are large, but 1 to 2 μB too high where those are about 2 μB or less. Plain r²SCAN also gives moments, small or large, to many metals that have no magnetic order."], "caution": "Some of these results are doubtful; see the notes after them.", "values": {"magnetic_order": "antiferromagnetic", "kind_of_order_is_decided_in_this_method": true, "net_moment_μB_per_formula_unit": 0.0, "site_moments_μB": {"V": [0.81, -0.81]}, "with_spin_orbit": {"sizes_of_spin_moments_μB": {"V": 0.82}}, "without_it_on_the_same_k_points": {"sizes_of_spin_moments_μB": {"V": 0.83}}, "list_of_orders": [{"order": "the ground state's order (spins opposed in all of the V–V pairs at 2.70 Å and none at 3.76 Å)", "energy_meV_per_magnetic_atom": -12.5}, {"order": "spins opposed in all of the V–V pairs at 2.70 Å and all at 3.76 Å (0.5 μB on V)", "energy_meV_per_magnetic_atom": -5.7}, {"order": "no moments", "energy_meV_per_magnetic_atom": 0}]}, "structure": {"cell": {"a": 5.427, "b": 7.52, "c": 2.711}, "sites": [["V", "4e", 0.25, 0.25, 0], ["Rh", "2c", 0.5, 0, 0.5], ["Pt", "2d", 0, 0, 0.5]], "relaxed_in": "r²SCAN", "starting_structure": "a calculated one from the Alexandria database"}, "ground_state": {"method": "r²SCAN", "program": "dft", "energy_above_hull_meV_per_atom": 33}, "notes_on_the_results": {"notes": ["By their coarse meshes of k-points, the list's energies can be several meV off.", "Another structure of this formula, one from Alexandria in space group P4/mmm, lies 17 meV per atom below the crystal.", "Spins are opposed in all of the V–V pairs at 2.71 Å and in none at 3.76 Å.", "This is the lowest state found from ten collinear starts. The list's distances and energies, per V, are from rougher runs with fewer k-points, on the structure relaxed from parallel spins. With the two compared states relaxed and with the full k-points, this state lies 15.0 meV per V below the state without moments."]}}